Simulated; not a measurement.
{"formula": "Mn2Sb", "space_group": "P4/nmm", "property": "Mössbauer parameters", "of": {"nucleus": "121Sb"}, "method": {"name": "r²SCAN", "program": "dft", "known_error": "In our tests its isomer shifts missed 16 measured ones by 0.5 mm/s on average, and its quadrupole couplings missed 83 measured ones of various elements, three of them Sb's, by 10% in the median."}, "notes": ["The parameters are for atoms at rest. Velocities are for the γ ray of 37.13 keV. The coupling is eQVzz, for the ground level's tabulated quadrupole moment Q of −543 mb (Stone, IAEA, INDC(NDS)-0833, 2021).", "The hyperfine field rests on the calculated magnetic order, leaves out its orbital and dipolar parts, and isn't given as a value. At Sb in Pd₂MnSb it was 15% too large (Phys. Rev. C 13, OSTI 7362589).", "The isomer shift is against InSb, from the density at the nucleus by a straight line that is fitted to the measured shifts of 16 sites. In our tests that line put InSb itself at +0.47 mm/s, and not at zero. How well it ranks similar crystals hasn't been tested.", "Spin–orbit coupling is left out, which can move the gradients at and beside Sb. In our tests it moved some heavy elements' by next to nothing, and Bi's in Bi₂Se₃ by over half.", "The gradients are those of the magnetic state, whose order, uneven filling of the orbitals or slight distortion can give a site a gradient or an asymmetry that the structure's symmetry forbids.", "The remaining notes are on the crystal's structure and ground state.", "r²SCAN can give a metal moments that are too large, or that the real one lacks, and can choose the wrong order.", "r²SCAN's large moments on Mn made several metals' volumes over 5% too large in our tests."], "caution": "The crystal's structure or ground state is in some doubt; see the notes after the results.", "structure": {"origin_choice": 2, "cell": {"a": 4.168, "c": 6.507}, "sites": [["Mn", "2a", 0.75, 0.25, 0], ["Mn", "2c", 0.25, 0.25, 0.2885], ["Sb", "2c", 0.25, 0.25, 0.7203]], "relaxed_in": "r²SCAN", "starting_structure": "a measured one from the Crystallography Open Database"}, "values": {"sites": {"Sb": {"isomer_shift_mm_per_s": 1.48, "quadrupole_coupling_mm_per_s": 0.61, "Vzz_1e21_V_per_m2": -1.38, "asymmetry": 0, "Vzz_axis": "along c (towards a neighbouring Mn)", "contact_hyperfine_field_T": null}}}, "ground_state": {"method": "r²SCAN", "program": "dft", "energy_above_hull_meV_per_atom": 0, "magnetic_order": "ferrimagnetic", "kind_of_order_is_decided_in_this_method": false}, "notes_on_the_results": {"notes": ["At Sb the calculation gives a contact hyperfine field of +46.8 T, counted as positive along the crystal's net spin moment.", "By Löwdin's projections, Sb's valence shell holds 1.71 s and 4.22 p electrons, of which the p orbital along the axis of Vzz holds 1.42 electrons, and the two across it 1.40 each on average. These counts move charge from anions to cations, so they compare only between sites with like neighbours, and to about 0.03 electron. In our tests an imbalance of under 0.2 electron followed the gradient poorly. In a few test crystals an s electron was worth about −19 mm/s of shift, and a p electron +1.", "The remaining notes are on the crystal's structure and ground state.", "Learned potentials relaxed some other structures of this formula and put them higher, and DFT didn't calculate them, so one may still be lower.", "The magnetic order is undecided, since the lowest states are too close to rank with confidence."]}, "run_times": {"this_property": ["r²SCAN single point with electric field gradients, 2 runs (6 atoms, spin-polarised): 24 s (1,620 k-points) and 42 s (3,528 k-points) on 16 vCPUs (AMD EPYC).", "r²SCAN single point (6 atoms, 784 k-points, spin-polarised): 48 s on 4 vCPUs (AMD EPYC).", "Together these used 21 vCPU-minutes."]}}